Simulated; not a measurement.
{"material": "Pt₃Sn(111) on Si₃N₄(10−10) (β-silicon nitride structure)", "family": "metal films on covalent crystals", "design": {"metal": "Pt3Sn(111)", "substrate": "Si3N4(10-10)"}, "interface": "Pt₃Sn(111) on Si₃N₄(10−10) (β-silicon nitride structure)", "metal_structure": "L1₂", "model": "A clean film on a clean face, at 0 K. It is strained to a common cell with at least six of its atoms to a layer, and never to a smaller one or a multiple of that, even where the two lattices match, so it usually meets the face at many different sites. The work of adhesion is the work to part them, or twice the metal's surface energy if that is less. The contact angle follows from it by the Young–Dupré equation.", "method": "r²SCAN+rVV10 with PAW at 450 eV, in the DFT code. The learned potential PET-MAD searched for the face's reconstruction and the film's placing, and DFT relaxed the lowest that it found, with the ceramic's lower half held and the film's outer layers rigid. There is no dipole correction. Each material's crystal and surface energy, and an insulator's band edges, were calculated once beforehand, and aren't among this design's timed runs.", "check_against_measurements": {"summary": "This method failed its check. The work of adhesion was compared with published wetting, mostly read at second hand. Nearly all is of liquid drops, whose works were divided by 0.78, the median ratio of the liquids' measured tensions to the calculated surface energies. On 27 pairs, changes were 0.65 J/m² off, where 0.45 was allowed and predicting none gives 0.61, and the values were 0.7 J/m² too high on average, perhaps because the measured faces were oxidised. Changes of metal on one crystal were 0.44 off, against 0.70, and changes of crystal 0.92, against 0.36. The angle was not scored, and the height and the barrier are unchecked. Only six of the listed crystals were compared, and no film of Sb, Bi or a compound.", "properties": {}}, "known_limit": "The work to part is the strained film's, while the metal's surface energy is the unstrained one. The contact angle, the cap on the work of adhesion and any interface energy therefore mix the two, and may be biased where the strain changes the film's area by over 5%, as it does in this cell. The size of that bias wasn't calculated.", "warnings": ["The film is perfectly ordered, and none of its elements is let gather at a face. Its contact angle is only formal."], "work_of_adhesion_J_per_m2": 2.33, "work_to_part_J_per_m2": 2.33, "work_to_part_before_sides_relax_J_per_m2": 3.65, "work_to_part_by_PET_MAD_J_per_m2": 1.7, "given_back_as_sides_relax_J_per_m2": {"film": 0.37, "ceramic": 0.95}, "contact_angle_degrees": 69, "metal_surface_energy_J_per_m2": 1.71, "ceramic_surface_energy_mean_of_both_faces_J_per_m2": 2.86, "first_layer_above_highest_ceramic_atom_angstrom": 1.94, "first_layer_to_nearest_ceramic_atom": {"Pt–Si": {"least_angstrom": 2.3, "mean_angstrom": 2.77, "film_atoms": 9, "film_atoms_near_the_least": 4, "near_means_within_angstrom": 0.35}, "Pt–N": {"least_angstrom": 2.13, "mean_angstrom": 2.55, "film_atoms": 9, "film_atoms_near_the_least": 6, "near_means_within_angstrom": 0.35}, "Sn–Si": {"least_angstrom": 2.78, "mean_angstrom": 3.02, "film_atoms": 3, "film_atoms_near_the_least": 2, "near_means_within_angstrom": 0.35}, "Sn–N": {"least_angstrom": 2.1, "mean_angstrom": 2.58, "film_atoms": 3, "film_atoms_near_the_least": 1, "near_means_within_angstrom": 0.35}}, "in_the_top_angstrom_of_a_cell_of_the_bare_face": "3 N and 3 Si", "area_angstrom2": 88.2, "film_principal_strains": [0.0311, 0.0243], "angle_as_laid_between_film_shortest_in_plane_bond_and_face_shortest_repeat_degrees": 0.0, "k_mesh": [5, 2, 1], "electron_barrier_with_HSE06_edges_eV": 3.71, "ceramic_HSE06_gap_on_its_mesh_eV": 5.77, "barrier_range_over_the_middle_atoms_eV": 0.92, "barrier_definition": "The bulk's HSE06 conduction edge, lined up on the electrostatic potential at the slab's middle atoms, less the slab's r²SCAN+rVV10 Fermi level. The range is the span of those atoms' line-ups. That span is between single sites of a thin, relaxed slab, and isn't the mean's error. In 173 test designs the innermost atoms alone moved the mean by at most about 0.25 eV.", "bulk_HSE06_and_r2SCAN_edges_seconds_on_16_CPUs": 40, "crystals": ["Pt₃Sn is indexed in Pm-3m, with a = 4.010 Å, as DFT relaxed it. It started from the Crystallography Open Database's entry 1523555, which PET-MAD relaxed first."], "structure_relaxed_by_PET_MAD": {"cell_angstrom": [[0.0, -5.808, 0.0], [15.19, -2.904, 0.0], [0.0, 0.0, 31.363]], "elements": ["Si", "Si", "Si", "Si", "N", "N", "N", "N", "N", "N", "N", "N", "N", "N", "N", "N", "Si", "Si", "Si", "Si", "Si", "Si", "Si", "Si", "N", "N", "N", "N", "N", "N", "N", "N", "Si", "Si", "Si", "Si", "Si", "Si", "Si", "Si", "N", "N", "N", "N", "N", "N", "N", "N", "N", "N", "N", "N", "Si", "Si", "Si", "Si", "Si", "Si", "Si", "Si", "N", "N", "N", "N", "N", "N", "N", "N", "N", "N", "N", "N", "Si", "Si", "Si", "Si", "Si", "Si", "Si", "Si", "N", "N", "N", "N", "N", "N", "N", "N", "Si", "Si", "Si", "Si", "Si", "Si", "Si", "Si", "N", "N", "N", "N", "N", "N", "N", "N", "N", "N", "N", "N", "Si", "Si", "Si", "Si", "Pt", "Pt", "Pt", "Pt", "Pt", "Pt", "Pt", "Pt", "Pt", "Sn", "Sn", "Sn", "Pt", "Pt", "Pt", "Pt", "Pt", "Pt", "Pt", "Pt", "Pt", "Sn", "Sn", "Sn", "Pt", "Pt", "Pt", "Pt", "Pt", "Pt", "Pt", "Pt", "Pt", "Sn", "Sn", "Sn", "Pt", "Pt", "Pt", "Pt", "Pt", "Pt", "Pt", "Pt", "Pt", "Sn", "Sn", "Sn"], "positions_angstrom": [[0.698, -5.082, 6.013], [0.698, -2.178, 6.013], [8.293, -5.082, 6.013], [8.293, -2.178, 6.013], [4.242, -3.631, 5.623], [4.242, -6.535, 5.623], [11.837, -3.631, 5.623], [11.837, -6.535, 5.623], [1.372, -3.63, 5.5], [1.372, -0.726, 5.5], [8.967, -3.63, 5.5], [8.967, -6.534, 5.5], [6.648, -5.082, 6.26], [6.648, -2.178, 6.26], [14.243, -5.082, 6.26], [14.243, -7.986, 6.26], [5.643, -3.63, 6.452], [5.643, -6.534, 6.452], [13.238, -3.63, 6.452], [13.238, -6.534, 6.452], [2.881, -3.63, 6.474], [2.881, -0.726, 6.474], [10.476, -3.63, 6.474], [10.476, -6.534, 6.474], [2.332, -5.082, 7.446], [2.332, -2.178, 7.446], [9.928, -5.082, 7.446], [9.928, -2.178, 7.446], [5.246, -3.63, 8.165], [5.246, -6.534, 8.165], [12.841, -3.63, 8.165], [12.841, -6.534, 8.165], [5.169, -5.082, 9.063], [5.169, -2.178, 9.063], [12.764, -5.082, 9.063], [12.764, -7.986, 9.063], [2.176, -5.082, 9.233], [2.176, -2.178, 9.233], [9.771, -5.082, 9.233], [9.771, -2.178, 9.233], [1.316, -3.63, 9.655], [1.316, -0.726, 9.655], [8.911, -3.63, 9.655], [8.911, -6.534, 9.655], [6.558, -5.082, 10.09], [6.558, -2.178, 10.09], [14.153, -5.082, 10.09], [14.153, -7.986, 10.09], [3.72, -5.082, 10.01], [3.72, -2.178, 10.01], [11.315, -5.082, 10.01], [11.315, -2.178, 10.01], [7.383, -3.63, 10.495], [7.383, -6.534, 10.495], [14.978, -3.63, 10.495], [14.978, -6.534, 10.495], [3.961, -5.076, 11.738], [3.96, -2.174, 11.736], [11.568, -5.09, 11.735], [11.571, -7.994, 11.733], [7.572, -3.635, 12.2], [7.576, -6.542, 12.195], [-0.02, -0.716, 12.223], [-0.019, -3.618, 12.222], [4.78, -3.624, 12.245], [4.78, -6.533, 12.235], [12.382, -3.636, 12.254], [12.382, -6.54, 12.253], [2.384, -5.065, 12.428], [2.383, -2.161, 12.422], [9.977, -5.104, 12.387], [9.979, -2.201, 12.377], [1.561, -3.61, 12.897], [1.561, -0.709, 12.896], [9.158, -3.65, 12.84], [9.159, -6.562, 12.838], [6.203, -3.633, 13.268], [6.202, -6.548, 13.254], [13.796, -3.624, 13.299], [13.796, -6.526, 13.296], [6.174, -5.101, 14.218], [6.19, -2.178, 14.243], [13.77, -5.075, 14.281], [13.778, -7.975, 14.276], [1.392, -3.593, 14.605], [1.389, -0.7, 14.601], [8.951, -3.663, 14.528], [8.949, -6.584, 14.524], [1.43, -5.051, 15.546], [1.422, -2.143, 15.566], [9.037, -5.126, 15.432], [9.028, -2.219, 15.478], [6.24, -5.134, 15.956], [6.272, -2.178, 16.003], [13.786, -5.05, 16.05], [13.801, -7.955, 16.039], [5.441, -3.658, 16.434], [5.384, -6.554, 16.553], [12.934, -3.596, 16.561], [12.945, -6.509, 16.592], [3.021, -5.065, 16.259], [3.006, -2.164, 16.317], [10.614, -5.126, 16.13], [10.627, -2.212, 16.116], [7.797, -5.155, 16.572], [7.819, -2.241, 16.654], [15.347, -4.994, 16.692], [15.368, -7.907, 16.68], [3.765, -3.626, 16.755], [3.678, -0.7, 16.995], [11.2, -3.663, 16.82], [11.21, -6.574, 16.855], [20.342, -6.56, 18.76], [15.48, -10.54, 18.801], [25.606, -9.8, 18.991], [23.082, -11.205, 18.796], [18.092, -9.089, 19.159], [28.275, -9.256, 19.024], [20.877, -9.584, 18.978], [15.642, -7.766, 18.783], [25.723, -12.76, 19.044], [23.297, -8.317, 18.647], [17.788, -11.843, 19.258], [28.319, -11.996, 19.121], [22.172, -10.272, 21.27], [17.021, -7.517, 21.301], [27.309, -13.338, 21.295], [24.668, -8.671, 21.306], [19.669, -11.792, 21.305], [14.578, -8.893, 21.315], [22.17, -7.371, 20.964], [16.949, -10.394, 21.34], [27.13, -10.417, 21.31], [24.58, -11.611, 21.239], [19.71, -8.789, 21.293], [14.576, -6.045, 21.204], [23.795, -13.238, 23.548], [18.732, -10.334, 23.548], [28.859, -10.334, 23.548], [21.263, -8.882, 23.548], [16.2, -11.786, 23.548], [26.327, -11.786, 23.548], [23.795, -10.334, 23.548], [18.732, -7.43, 23.548], [28.859, -13.238, 23.548], [21.263, -11.786, 23.548], [16.2, -8.882, 23.548], [26.327, -8.882, 23.548], [20.42, -7.43, 25.863], [15.356, -10.334, 25.863], [25.483, -10.334, 25.863], [22.951, -11.786, 25.863], [17.888, -8.882, 25.863], [28.015, -8.882, 25.863], [20.42, -10.334, 25.863], [15.356, -7.43, 25.863], [25.483, -13.238, 25.863], [22.951, -8.882, 25.863], [17.888, -11.786, 25.863], [28.015, -11.786, 25.863]]}, "structure_relaxed_by_DFT": {"cell_angstrom": [[0.0, -5.808, 0.0], [15.19, -2.904, 0.0], [0.0, 0.0, 31.363]], "elements": ["Si", "Si", "Si", "Si", "N", "N", "N", "N", "N", "N", "N", "N", "N", "N", "N", "N", "Si", "Si", "Si", "Si", "Si", "Si", "Si", "Si", "N", "N", "N", "N", "N", "N", "N", "N", "Si", "Si", "Si", "Si", "Si", "Si", "Si", "Si", "N", "N", "N", "N", "N", "N", "N", "N", "N", "N", "N", "N", "Si", "Si", "Si", "Si", "Si", "Si", "Si", "Si", "N", "N", "N", "N", "N", "N", "N", "N", "N", "N", "N", "N", "Si", "Si", "Si", "Si", "Si", "Si", "Si", "Si", "N", "N", "N", "N", "N", "N", "N", "N", "Si", "Si", "Si", "Si", "Si", "Si", "Si", "Si", "N", "N", "N", "N", "N", "N", "N", "N", "N", "N", "N", "N", "Si", "Si", "Si", "Si", "Pt", "Pt", "Pt", "Pt", "Pt", "Pt", "Pt", "Pt", "Pt", "Sn", "Sn", "Sn", "Pt", "Pt", "Pt", "Pt", "Pt", "Pt", "Pt", "Pt", "Pt", "Sn", "Sn", "Sn", "Pt", "Pt", "Pt", "Pt", "Pt", "Pt", "Pt", "Pt", "Pt", "Sn", "Sn", "Sn", "Pt", "Pt", "Pt", "Pt", "Pt", "Pt", "Pt", "Pt", "Pt", "Sn", "Sn", "Sn"], "positions_angstrom": [[0.698, -5.082, 6.013], [0.698, -2.178, 6.013], [8.293, -5.082, 6.013], [8.293, -2.178, 6.013], [4.242, -3.631, 5.623], [4.242, -6.535, 5.623], [11.837, -3.631, 5.623], [11.837, -6.535, 5.623], [1.372, -3.63, 5.5], [1.372, -0.726, 5.5], [8.967, -3.63, 5.5], [8.967, -6.534, 5.5], [6.648, -5.082, 6.26], [6.648, -2.178, 6.26], [14.243, -5.082, 6.26], [14.243, -7.986, 6.26], [5.643, -3.63, 6.452], [5.643, -6.534, 6.452], [13.238, -3.63, 6.452], [13.238, -6.534, 6.452], [2.881, -3.63, 6.474], [2.881, -0.726, 6.474], [10.476, -3.63, 6.474], [10.476, -6.534, 6.474], [2.332, -5.082, 7.446], [2.332, -2.178, 7.446], [9.928, -5.082, 7.446], [9.928, -2.178, 7.446], [5.246, -3.63, 8.165], [5.246, -6.534, 8.165], [12.841, -3.63, 8.165], [12.841, -6.534, 8.165], [5.169, -5.082, 9.063], [5.169, -2.178, 9.063], [12.764, -5.082, 9.063], [12.764, -7.986, 9.063], [2.176, -5.082, 9.233], [2.176, -2.178, 9.233], [9.771, -5.082, 9.233], [9.771, -2.178, 9.233], [1.316, -3.63, 9.655], [1.316, -0.726, 9.655], [8.911, -3.63, 9.655], [8.911, -6.534, 9.655], [6.558, -5.082, 10.09], [6.558, -2.178, 10.09], [14.153, -5.082, 10.09], [14.153, -7.986, 10.09], [3.72, -5.082, 10.01], [3.72, -2.178, 10.01], [11.315, -5.082, 10.01], [11.315, -2.178, 10.01], [7.383, -3.63, 10.495], [7.383, -6.534, 10.495], [14.978, -3.63, 10.495], [14.978, -6.534, 10.495], [3.96, -5.078, 11.737], [3.959, -2.175, 11.733], [11.57, -5.088, 11.734], [11.573, -7.992, 11.732], [7.569, -3.639, 12.199], [7.573, -6.546, 12.194], [-0.025, -0.717, 12.223], [-0.024, -3.619, 12.222], [4.779, -3.626, 12.24], [4.78, -6.534, 12.231], [12.383, -3.635, 12.253], [12.383, -6.538, 12.251], [2.378, -5.064, 12.414], [2.378, -2.161, 12.405], [9.973, -5.104, 12.368], [9.975, -2.201, 12.358], [1.559, -3.608, 12.889], [1.559, -0.71, 12.889], [9.159, -3.65, 12.828], [9.16, -6.562, 12.827], [6.198, -3.638, 13.263], [6.198, -6.551, 13.25], [13.792, -3.621, 13.301], [13.794, -6.521, 13.297], [6.166, -5.105, 14.213], [6.178, -2.183, 14.237], [13.762, -5.071, 14.285], [13.767, -7.969, 14.275], [1.384, -3.589, 14.592], [1.384, -0.703, 14.591], [8.951, -3.663, 14.512], [8.951, -6.583, 14.51], [1.428, -5.05, 15.531], [1.415, -2.144, 15.558], [9.044, -5.124, 15.411], [9.034, -2.219, 15.46], [6.245, -5.138, 15.95], [6.279, -2.187, 15.994], [13.793, -5.044, 16.057], [13.805, -7.95, 16.037], [5.445, -3.664, 16.43], [5.396, -6.563, 16.552], [12.936, -3.589, 16.57], [12.946, -6.503, 16.6], [3.036, -5.069, 16.202], [3.008, -2.166, 16.3], [10.627, -5.124, 16.092], [10.64, -2.218, 16.082], [7.807, -5.156, 16.556], [7.828, -2.246, 16.636], [15.353, -4.989, 16.698], [15.37, -7.899, 16.669], [3.76, -3.633, 16.737], [3.676, -0.693, 16.985], [11.189, -3.664, 16.83], [11.205, -6.573, 16.837], [20.338, -6.586, 18.714], [15.494, -10.488, 18.806], [25.646, -9.838, 18.984], [23.114, -11.168, 18.775], [18.146, -9.068, 19.14], [28.301, -9.216, 19.0], [20.914, -9.622, 18.934], [15.69, -7.757, 18.77], [25.752, -12.803, 19.041], [23.308, -8.286, 18.623], [17.785, -11.821, 19.205], [28.325, -11.956, 19.095], [22.234, -10.225, 21.217], [17.088, -7.512, 21.268], [27.356, -13.346, 21.258], [24.678, -8.594, 21.231], [19.698, -11.844, 21.255], [14.642, -8.916, 21.256], [22.171, -7.335, 20.941], [17.039, -10.384, 21.317], [27.166, -10.421, 21.285], [24.617, -11.594, 21.222], [19.751, -8.853, 21.273], [14.625, -6.063, 21.191], [23.846, -13.24, 23.498], [18.783, -10.336, 23.498], [28.91, -10.336, 23.498], [21.314, -8.884, 23.498], [16.251, -11.788, 23.498], [26.378, -11.788, 23.498], [23.846, -10.336, 23.498], [18.783, -7.432, 23.498], [28.91, -13.24, 23.498], [21.314, -11.788, 23.498], [16.251, -8.884, 23.498], [26.378, -8.884, 23.498], [20.47, -7.432, 25.813], [15.407, -10.336, 25.813], [25.534, -10.336, 25.813], [23.002, -11.788, 25.813], [17.939, -8.884, 25.813], [28.066, -8.884, 25.813], [20.47, -10.336, 25.813], [15.407, -7.432, 25.813], [25.534, -13.24, 25.813], [23.002, -8.884, 25.813], [17.939, -11.788, 25.813], [28.066, -11.788, 25.813]]}, "notes_on_the_results": {"warnings": ["The ceramic's top, from which the height is taken, is at its highest Si, and 0.30 Å above the bare face's. Of the atoms in its outer 1 Å, 8 of 12 Si have risen by 0.13 to 0.75 Å, 4 of 12 N have risen by 0.40 to 0.57 Å, 4 of 12 Si have sunk by 0.16 to 0.30 Å and 4 of 12 N have sunk by 0.39 to 0.60 Å. The rest have kept their heights within 0.1 Å."]}, "run_times": ["search of a film's placings with PET-MAD (160 atoms): 170 s on 16 vCPUs (AMD EPYC).", "r²SCAN+rVV10 relaxation of a slab, 6 runs (48 to 160 atoms): 88 to 1,494 s each on 16 vCPUs (AMD EPYC, Intel Xeon).", "r²SCAN+rVV10 levels of a slab (160 atoms): 216 s on 16 vCPUs (Intel Xeon)."]}